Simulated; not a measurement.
{"formula": "Co19Ge12", "space_group": "P1", "property": "orbital make-up of the electronic states", "method": {"name": "r²SCAN, with Löwdin's projections of the states", "program": "our DFT code", "known_error": "In our tests on 61 crystals, our DFT code and VASP agreed within 0.05 eV on a centre and 1 point on a share nine times in ten, but another choice of orbitals often changes a share by 10 to 60% of itself, and typically moves a centre by 0.1 eV, or by 0.3 for an early metal's d and 0.7 for a metal's p."}, "notes": ["Our DFT code projects the states on free atoms' orbitals, made orthogonal by Löwdin's method, and our own script averages over energy, so counts and shares are approximate.", "A shell's centre is the mean energy of the middle 80% of its filled states, over all its element's atoms, and its marks are the means around their 10% and 90% points. Its count includes its share of the bonds, so a formally empty shell has one too.", "Energies are from the Fermi level, and states are counted down to −12 eV, or −17 for Ge 4s and Ge 4p. A shell may have gaps between its marks, so its centre is a mean and needn't be a level. Weight in a distant band can pull a mark far out, and the centre too.", "Densities of states are of both spins, and are converged to about 5%, except beside narrow peaks and in dips. Those at the Fermi level are averaged over about 0.1 eV, so beside a steep edge they take in its tail.", "The rest of the states lies in shells that aren't named, such as most elements' outer s, or in no orbital, as between the atoms. Most metals' empty p shells aren't projected on, so their neighbours' counts and shares take in part of that weight.", "The remaining notes are on the crystal's structure and ground state.", "r²SCAN puts the magnetic metals Cr, Fe and Co too low in energy beside many of their compounds, so one that has been made can seem unstable, most of all where that element is among its competing phases.", "A non-collinear magnetic order, of which none was calculated, may be lower.", "r²SCAN can give a metal moments that are too large, or that the real one lacks, and can choose the wrong order."], "values": {"filled_shells": {"Co 3d": {"electrons_per_atom": 7.9, "centre_eV": -2.24, "lower_mark_eV": -4.4, "upper_mark_eV": -0.6}, "Ge 4s": {"electrons_per_atom": 1.5, "centre_eV": -9.56, "lower_mark_eV": -11.7, "upper_mark_eV": -4.6}, "Ge 4p": {"electrons_per_atom": 3.0, "centre_eV": -4.32, "lower_mark_eV": -7.6, "upper_mark_eV": -1.6}}, "states_at_the_fermi_level_per_eV_per_atom": 0.47, "mean_states_per_eV_per_atom_in_ranges_from_the_fermi_level": {"−1.5 to 0 eV": 1.17, "−0.3 to 0 eV": 0.55, "0 to 0.3 eV": 0.47, "0 to 1.5 eV": 0.62}, "shares_at_the_fermi_level_percent": {"Co 3d": 81, "Ge 4p": 13, "Ge 4s": 2, "the rest": 4}, "states_at_the_fermi_level_per_eV_per_atom_of_its_element": {"Co 3d": 0.62, "Ge 4s": 0.023, "Ge 4p": 0.16}}, "structure": {"cell": {"a": 6.701, "b": 6.709, "c": 9.769, "alpha": 88.56, "beta": 89.7, "gamma": 60.33}, "sites": [["Co", "1a", 0, 0, 0], ["Co", "1a", 0.0004, 0.6486, 0.6407], ["Co", "1a", 0.0016, 0.3113, 0.7872], ["Co", "1a", 0.015, 0.6535, 0.1434], ["Co", "1a", 0.0563, 0.6286, 0.8914], ["Co", "1a", 0.3238, 0.9984, 0.3888], ["Co", "1a", 0.3426, 0.3337, 0.5011], ["Co", "1a", 0.3429, 0.9905, 0.6387], ["Co", "1a", 0.347, 0.9798, 0.8905], ["Co", "1a", 0.3492, 0.9806, 0.1435], ["Co", "1a", 0.3551, 0.635, 0.2842], ["Co", "1a", 0.6339, 0.3436, 0.8908], ["Co", "1a", 0.662, 0.6521, 0.4973], ["Co", "1a", 0.6829, 0.3066, 0.6411], ["Co", "1a", 0.6828, 0.3221, 0.1415], ["Co", "1a", 0.6911, 0.9689, 0.7897], ["Co", "1a", 0.696, 0.6584, 0.9943], ["Co", "1a", 0.7118, 0.2861, 0.3875], ["Co", "1a", 0.9949, 0.6634, 0.3883], ["Ge", "1a", 0.0069, 0.9921, 0.2557], ["Ge", "1a", 0.0101, 0.3007, 0.523], ["Ge", "1a", 0.0462, 0.947, 0.755], ["Ge", "1a", 0.0503, 0.3183, 0.0298], ["Ge", "1a", 0.2957, 0.6965, 0.525], ["Ge", "1a", 0.3428, 0.3296, 0.7524], ["Ge", "1a", 0.3457, 0.6419, 0.0305], ["Ge", "1a", 0.3501, 0.2938, 0.2586], ["Ge", "1a", 0.6425, 0.0248, 0.0314], ["Ge", "1a", 0.6475, 0.6487, 0.7494], ["Ge", "1a", 0.6913, 0.9846, 0.5224], ["Ge", "1a", 0.6955, 0.649, 0.2537]], "relaxed_in": "r²SCAN", "starting_structure": "a guess, made by putting other elements into another crystal's structure, and relaxing or resizing it with learned potentials"}, "ground_state": {"method": "r²SCAN", "program": "our DFT code", "energy_above_hull_meV_per_atom": 59, "magnetic_order": "ferrimagnetic"}, "notes_on_the_results": {"notes": ["Within 1.5 eV of the Fermi level the density of states, per eV and atom and averaged over about 0.1 eV, is highest (1.54) at the lower end of that range. Within 1.5 eV of the Fermi level it is lowest (0.44) at the upper end of that range.", "The remaining notes are on the crystal's structure and ground state.", "The crystal's relaxation began in space group C2 with 31 atoms in the primitive cell, and didn't keep that symmetry."]}, "run_times": {"this_property": ["Our DFT code, r²SCAN single point with density of states (31 atoms, 144 k-points, 847-point k-mesh for the density of states, spin-polarised): 38 min on 16 vCPUs (AMD EPYC)."]}}